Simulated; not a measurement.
{"formula": "La2RuPd", "space_group": "Amm2", "property": "relaxed structure and formation energy", "method": {"name": "r²SCAN", "program": "dft", "known_error": "On alloys and other crystals with few anions or none in our tests, it missed measured formation enthalpies by 0.05 eV per atom and volumes by 1.5% on average. Its competing phases and elements may have used any of our builds. Put on one zero, their energies agreed within 0.13 meV per atom in nine of ten, but about one magnetic run in fifty ended in another state."}, "notes": ["A learned potential took the relaxation's first steps, and DFT finished it. No distortion of lower symmetry was looked for, except any that an order of spins or orbitals brings, so the crystal may be unstable against one.", "The hull is built from a list of measured and predicted phases of these elements, in the same method. Most of those were relaxed by a learned potential and then loosely by DFT, which in a few left the potential's cell as it was.", "In our tests the cohesive energies of 22 transition metals missed by 0.4 eV per atom on average, and a compound carries its elements' errors in proportion.", "The states at the Fermi level are averaged over about 0.1 eV.", "A label such as La1 counts that element's sites, in the structure's order.", "The formation energy is relative to double hcp La, hcp Ru and fcc Pd (ferromagnetic in r²SCAN, unlike the real metal; the moments lower that metal by about 10 meV per Pd atom)."], "values": {"formation_energy_eV_per_atom": -0.516, "energy_above_hull_meV_per_atom": 28, "cohesive_energy_eV_per_atom": 5.08, "band_gap_eV": 0.0, "states_at_fermi_level_per_eV_per_atom": 0.43, "unenhanced_sommerfeld_coefficient_mJ_per_K2_per_mol_of_atoms": 1.02, "density_g_per_cm3": 8.25, "volume_Å3_per_atom": 24.42, "magnetic_order": "none", "dimensions_of_bonding": 3, "is_polar": true, "nearest_neighbours_Å": {"La–Ru": 2.35, "Ru–Pd": 2.98, "La–Pd": 2.99}, "neighbours": {"La1": "3 Ru (1 at 2.35 and 2 at 3.49 Å), 4 Pd at 3.21 Å and 6 La (4 at 3.74 and 2 at 3.80 Å)", "La2": "3 Pd (2 at 2.99 and 1 at 3.00 Å), 4 Ru at 3.09 Å and 6 La (4 at 3.74 and 2 at 3.80 Å)", "Ru": "7 La (1 at 2.35, 4 at 3.09 and 2 at 3.49 Å) and 2 Pd at 2.98 Å", "Pd": "2 Ru at 2.98 Å and 7 La (2 at 2.99, 1 at 3.00 and 4 at 3.21 Å)"}, "lowest_mixture_of_other_formulas": [{"formula": "LaPd", "space_group": "Cmcm", "share_of_atoms": 0.5, "formation_energy_eV_per_atom": -0.844, "structure_is_from": "the Materials Project"}, {"formula": "LaRu", "space_group": "P6_3/mmc", "share_of_atoms": 0.5, "formation_energy_eV_per_atom": -0.244, "structure_is_from": "OQMD"}], "energy_above_that_mixture_meV_per_atom": 28}, "structure": {"cell": {"a": 4.566, "b": 4.149, "c": 10.312}, "sites": [["La", "2a", 0, 0, 0], ["La", "2b", 0.5, 0, 0.2947], ["Ru", "2a", 0, 0, 0.7718], ["Pd", "2b", 0.5, 0, 0.586]], "relaxed_in": "r²SCAN", "before_relaxation": {"source": "a calculated one from the Open Quantum Materials Database", "space_group": "Amm2", "cell": {"a": 4.453, "b": 4.046, "c": 10.761}, "sites": [["La", "2a", 0, 0, 0], ["La", "2b", 0.5, 0, 0.2854], ["Ru", "2a", 0, 0, 0.7499], ["Pd", "2b", 0.5, 0, 0.5714]]}}, "notes_on_the_results": {"notes": ["Another structure of this formula, one from the Materials Project in space group Fm-3m, lies 78 meV per atom above the crystal.", "No lower state came from starting with parallel or opposed spins."]}, "run_times": {"relaxation_and_ground_state": ["The learned potential PET-MAD, first guess at the structure, which DFT may not use (4 atoms): 14 s on 4 vCPUs (AMD EPYC).", "r²SCAN single point, 8 runs: from 10 s (4 atoms, 96 k-points, spin-polarised) to 29 s (8 atoms, 160 k-points, spin-polarised, light settings) on 4 vCPUs (AMD EPYC), summing to 2.2 min.", "r²SCAN single point, 2 runs (8 atoms, 192 k-points, spin-polarised, light settings): 15 to 17 s each on 16 vCPUs (AMD EPYC).", "r²SCAN relaxation (4 atoms, 420 k-points, 6 steps): 28 s on 4 vCPUs (AMD EPYC).", "r²SCAN relaxation (4 atoms, 2,352 k-points, 6 steps): 32 s on 16 vCPUs (AMD EPYC).", "r²SCAN single point with band energies (4 atoms, 480 k-points, bands at 358 k-points): 25 s on 4 vCPUs (AMD EPYC).", "Together these used 30 vCPU-minutes."]}}